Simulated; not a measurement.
{"formula": "Na2BaMnF6", "space_group": "R3", "property": "band gap", "method": {"name": "HSE06, without phonons or spin–orbit coupling", "program": "dft"}, "notes": ["The least direct gap is taken within one spin.", "HSE06's band edges were sought on its k-mesh, at points where the ground state's bands lie at or near their edges, and where its own levels pointed to a narrower gap. So a place that symmetry doesn't fix is usually taken from those bands, and is only rough.", "Excitations within a partly filled d shell can absorb light far below this gap.", "Coordinates of k are in the reciprocal axes of the conventional cell.", "The remaining notes are on the crystal's structure and ground state.", "r²SCAN+U can choose the wrong magnetic order, or give one to a crystal that really has none."], "caution": "The crystal's structure or ground state is in some doubt; see the notes after the results.", "structure": {"cell": {"a": 5.818, "c": 15.333}, "sites": [["Na", "3a", 0, 0, 0], ["Na", "3a", 0, 0, 0.4871], ["Ba", "3a", 0, 0, 0.2186], ["Mn", "3a", 0, 0, 0.6954], ["F", "9b", 0.0191, 0.6811, 0.7562], ["F", "9b", 0.0361, 0.4334, 0.2652]], "relaxed_in": "r²SCAN+U (U = 1.7 eV on Mn)", "starting_structure": "a calculated one from the Alexandria database"}, "values": {"band_gap_eV": 5.18, "gap_type": "indirect", "valence_top_at": "near k = (0, 0, 1.07)", "conduction_bottom_at": "Γ", "least_direct_gap_eV": 5.23, "least_direct_gap_at": "Γ", "sizes_of_the_largest_moments_within_atomic_spheres_μB": {"Mn": 4.29}}, "ground_state": {"method": "r²SCAN+U", "program": "dft", "energy_above_hull_meV_per_atom": 61, "band_gap_eV": 4.06, "magnetic_order": "ferromagnetic", "kind_of_order_is_decided_in_this_method": false}, "notes_on_the_results": {"notes": ["Both edges belong to the majority spin.", "The remaining notes are on the crystal's structure and ground state.", "The magnetic order is undecided, since the lowest states are too close to rank with confidence.", "The gap depends on the order: in r²SCAN+U and on the same k-points, another state, with opposed spins and no net moment, has a gap that is 0.20 eV wider."], "on_the_method": {"known_error": "We have no test on such salts of divalent manganese, and in our tests on ten ionic halides without moments, to which it gave 4 to 6 eV, HSE06 was 1.1 to 2.6 eV narrower than the measured band gap."}}, "run_times": {"this_property": ["HSE06 single point with band energies (10 atoms, 50 k-points, bands at 3 k-points, spin-polarised): 1.7 min on 16 vCPUs (Intel Xeon)."]}}